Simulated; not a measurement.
{"formula": "Ba3(CO3)Cl4", "space_group": "Pnma", "property": "orbital make-up of the electronic states", "method": {"name": "r²SCAN, with Löwdin's projections of the states", "program": "our DFT code", "known_error": "In our tests on 61 crystals, our DFT code and VASP agreed within 0.05 eV on a centre and 1 point on a share nine times in ten, but another choice of orbitals often changes a share by 10 to 60% of itself, and typically moves a centre by 0.1 eV, or by 0.3 for an early metal's d and 0.7 for a metal's p."}, "notes": ["Our DFT code projects the states on free atoms' orbitals, made orthogonal by Löwdin's method, and our own script averages over energy, so counts and shares are approximate.", "A shell's centre is the mean energy of the middle 80% of its filled states, over all its element's atoms, and its marks are the means around their 10% and 90% points. Its count includes its share of the bonds, so a formally empty shell has one too.", "What a shell has below the lowest energy that is counted, as in the 2s bands of N, O and F, is left out, so its count can be short.", "Energies are from the valence-band top, and states are counted down to −12 eV, or −17 for Ba 5p. A shell may have gaps between its marks, so its centre is a mean and needn't be a level. Weight in a distant band can pull a mark far out, and the centre too.", "The shares of the highest filled and the lowest empty state are means over any states that are degenerate with them. Those within 0.3 eV can differ, since a flatter band nearby can outweigh that state.", "The rest of the states lies in shells that aren't named, such as most elements' outer s, or in no orbital, as between the atoms. Most metals' empty p shells aren't projected on, so their neighbours' counts and shares take in part of that weight.", "The empty d shell of Ba is projected on for the shares, and not for the counts.", "The d shell of Ba is wide enough to take in part of the neighbours' states, so its weight in the filled states can be too high.", "These states are calculated without spin–orbit coupling, which would split Ba 5p.", "The remaining notes are on the crystal's structure and ground state.", "The gap in r²SCAN is typically 20 to 30% too narrow, by our tests."], "values": {"filled_shells": {"Ba 5p": {"electrons_per_atom": 6.0, "centre_eV": -10.73, "lower_mark_eV": -11.0, "upper_mark_eV": -9.9}, "C 2p": {"electrons_per_atom": 1.4, "centre_eV": -5.59, "lower_mark_eV": -6.0, "upper_mark_eV": -5.4}, "O 2p": {"electrons_per_atom": 4.9, "centre_eV": -2.82, "lower_mark_eV": -6.6, "upper_mark_eV": -0.5}, "Cl 3p": {"electrons_per_atom": 5.8, "centre_eV": -1.41, "lower_mark_eV": -2.2, "upper_mark_eV": -0.7}}, "shares_within_0.3_eV_of_the_valence_band_top_percent": {"O 2p": 92, "Cl 3p": 4, "Ba 5d": 3, "the rest": 1}, "shares_within_0.3_eV_of_the_conduction_band_bottom_percent": {"Ba 5d": 79, "C 2p": 5, "O 2p": 3, "Cl 3p": 2, "the rest": 11}, "shares_of_the_highest_filled_state_percent": {"O 2p": 94, "Cl 3p": 2, "Ba 5d": 2, "the rest": 1}, "shares_of_the_lowest_empty_state_percent": {"Ba 5d": 81, "C 2p": 4, "O 2p": 3, "Cl 3p": 1, "the rest": 11}}, "structure": {"cell": {"a": 8.411, "b": 9.557, "c": 12.472}, "sites": [["Ba", "4c", 0.045, 0.25, 0.0354], ["Ba", "8d", 0.0501, 0.5075, 0.3195], ["C", "4c", 0.2775, 0.25, 0.2887], ["O", "4c", 0.1403, 0.25, 0.2437], ["O", "8d", 0.1573, 0.6324, 0.8137], ["Cl", "4c", 0.1617, 0.25, 0.7965], ["Cl", "4c", 0.4514, 0.25, 0.0143], ["Cl", "8d", 0.1952, 0.5409, 0.08]], "relaxed_in": "r²SCAN", "starting_structure": "a calculated one from the Materials Project"}, "ground_state": {"method": "r²SCAN", "program": "our DFT code", "energy_above_hull_meV_per_atom": 0, "magnetic_order": "none"}, "notes_on_the_results": {"notes": ["The highest energy at which Ba 5p holds most of the states is −10.18 eV, and the next band begins 2.75 eV above that."]}, "run_times": {"this_property": ["Our DFT code, r²SCAN single point with density of states, 2 runs (44 atoms, 3×3×3 k-mesh, 210-point k-mesh for the density of states): 1.9 to 2.0 min each on 16 vCPUs (AMD EPYC).", "Of these, the runs added for the analysis of the shells (methods run: r²SCAN) used 31 vCPU-minutes.", "Of these, the runs added for the analysis of the band edges (methods run: r²SCAN) used 33 vCPU-minutes.", "A calculation may also rest on runs that weren't added for it."]}}